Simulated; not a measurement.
{"formula": "Y3Zn2Ge4", "space_group": "C2/m", "property": "electric field gradients and quadrupole couplings", "method": {"name": "r²SCAN", "program": "dft", "known_error": "In our tests on 74 crystals, 83 quadrupole couplings of various elements lay typically 10% from the measured ones, and within 25% four times in five, though small ones can be far off."}, "notes": ["The gradients are for atoms at rest. Vzz is the tensor's principal value of largest size. A coupling is the size of eQVzz/h, for the isotope's tabulated quadrupole moment Q (Stone, IAEA, INDC(NDS)-0833, 2021). A site's number counts its element's sites in the structure's order."], "caution": "Some of these results are doubtful; see the notes after them.", "structure": {"cell": {"a": 11.176, "b": 4.117, "c": 8.512, "beta": 111.47}, "sites": [["Y", "2a", 0, 0, 0], ["Y", "4i", 0.3781, 0, 0.3094], ["Zn", "4i", 0.3144, 0, 0.6578], ["Ge", "4i", 0.0865, 0, 0.3944], ["Ge", "4i", 0.2877, 0, 0.9396]], "relaxed_in": "r²SCAN", "starting_structure": "a calculated one from the Alexandria database"}, "values": {"sites": {"Y1": {"Vzz_1e21_V_per_m2": -1.01, "asymmetry": 0.24}, "Y2": {"Vzz_1e21_V_per_m2": 2.74, "asymmetry": 0.05}, "Zn": {"Vzz_1e21_V_per_m2": 3.35, "asymmetry": 0.59, "Vzz_axis": "at 86° to its shortest bond (to Ge)", "isotope": "67Zn", "quadrupole_coupling_size_MHz": 9.87, "highest_NQR_line_MHz": 2.79}, "Ge1": {"Vzz_1e21_V_per_m2": 6.24, "asymmetry": 0.54, "isotope": "73Ge", "quadrupole_coupling_size_MHz": 29.6, "highest_NQR_line_MHz": 4.81}, "Ge2": {"Vzz_1e21_V_per_m2": -13.0, "asymmetry": 0.09, "isotope": "73Ge", "quadrupole_coupling_size_MHz": 61.8, "highest_NQR_line_MHz": 10.3}}}, "ground_state": {"method": "r²SCAN", "program": "dft", "energy_above_hull_meV_per_atom": 70, "magnetic_order": "none"}, "notes_on_the_results": {"notes": ["At Y1, Y2, Ge1 and Ge2, a coarser mesh of k-points may change the gradient by up to a quarter, or by 0.04 × 10²¹ V/m² where it is small."]}, "run_times": {"this_property": ["r²SCAN single point with electric field gradients, 2 runs (9 atoms): 20 s (1,152 k-points) and 32 s (2,304 k-points) on 16 vCPUs (AMD EPYC)."]}}